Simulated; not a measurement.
{"formula": "TiNiRuGa", "space_group": "F-43m", "property": "magnetic moments under pressure", "method": {"name": "r²SCAN, from cells of slightly less and more volume with the shape and atoms relaxed, at 0 K", "program": "dft", "known_error": "In our tests of r²SCAN on three strongly magnetic metals, the net moment's fall with pressure was within 12% of the measured one in two of them, but three times too small in YFe₂, and in 29 crystals whose d ln m/d ln V was 1 or more, another meta-GGA found no magnetic order in half, and typically differed by a factor of two in the rest."}, "caution": "The crystal's structure or ground state is in some doubt; see the notes after the results.", "values": {"log_moment_slope_with_log_volume": 3.38, "hydrostatic_bulk_modulus_GPa": 200}, "structure": {"cell": {"a": 5.968}, "sites": [["Ti", "4a", 0, 0, 0], ["Ni", "4c", 0.25, 0.25, 0.25], ["Ru", "4d", 0.75, 0.75, 0.75], ["Ga", "4b", 0.5, 0.5, 0.5]], "relaxed_in": "r²SCAN", "starting_structure": "a calculated one from the Open Quantum Materials Database"}, "ground_state": {"method": "r²SCAN", "program": "dft", "energy_above_hull_meV_per_atom": 38, "magnetic_order": "ferromagnetic"}, "notes_on_the_results": {"notes": ["With 2% less and more volume (steps of 0.02 in ln V), and the shape and atoms relaxed, in the same magnetic order, the pressure changes by +4.18 and −3.82 GPa, which is a bulk modulus of 200 GPa.", "The integral of the spin density's size, which is 0.23 μB per atom, changes by −7.18% when squeezed and by +6.33% when stretched, so d ln m/d ln V is 3.38. The net moment changes by −0.054 and +0.046 μB per formula unit.", "The remaining notes are on the crystal's structure and ground state.", "DFT often gives a metal weak moments that the real one lacks, so this one's may not be real."]}, "run_times": {"this_property": ["r²SCAN relaxation in a fixed cell, 3 runs (4 atoms, 16×16×16 k-mesh, spin-polarised, 1 step): 7 to 19 s each on 16 vCPUs, summing to 35 s."]}}